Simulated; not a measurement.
{"step": "C2H4* → 2 CH2*", "face": "NbSi₂(10-12)", "about": "Part of a network of reactions for the thermal atomic layer deposition of NbSi2 on itself. The slab was cut from the crystal at rev-vdW-DF2's lattice (a = 4.810, c = 6.607 Å), and is 7.6 Å thick, with its lowest 52% of atoms held and Si outermost. In rev-vdW-DF2 it had the lowest surface energy, by only 1 to 3%, of 24 endings of 6 low-index faces that aren't polar, each in its smallest cell, at chemical potentials midway between those of the film's equilibria with its two neighbouring solids. In rev-vdW-DF2's tests of this slab with Cl, CO and an adatom, a finer k-mesh than the energies' moved an energy of adsorption by up to 0.006 eV (0.5%), a wider cell (where the site was the same) by 0.01 eV (1.0%), and more held layers by 0.03 eV (2.5%), where the percentages are of those energies' mean size.", "method": "Plane-wave PAW DFT in our DFT code. rev-vdW-DF2 made the structures and vibrations, from starts that learned potentials proposed, and r²SCAN+rVV10, optB88-vdW and RPBE are single points on those structures. optB88-vdW is close kin to rev-vdW-DF2, so their agreement shows little, and RPBE has no dispersion, so it binds large fragments too weakly. A star marks what is adsorbed. Each fragment is alone in its cell on a clean face, where a film that grows is crowded and rough. Energies are electronic, with no zero-point energy unless they say so. The slab is Nb27Si60, with its lowest 45 atoms held, in a cell of 1.53 nm² by 22.5 Å, with a dipole correction. Its k-mesh is 2×2 shifted for structures and 3×3 shifted for energies, which are extrapolated from a Gaussian smearing of 0.2 eV. Each energy had a search for lower electronic states. rev-vdW-DF2's also tested for a magnet, and the other methods have spin only where it found one. Wavenumbers are with the slab held still, so by the reduced mass the stretch of a bond to one of its atoms is too low, by up to about half where that atom is much the lighter. Reactants and products are each at their lowest found, and apart, from runs that aren't among those timed here. Free molecules and solids were relaxed in rev-vdW-DF2 too, in cells and meshes of their own, and each method has one cutoff for them and the slab. Atoms count as bonded within 1.22 times the sum of their covalent radii plus 0.1 Å, and hollows of different stacking aren't told apart.", "search": "The learned potential PET-MAD began 18 scans and 40 guesses with the bonds half made, and refined the lowest, which it also tried at 24 other places. Another learned potential climbed from 32 copies of the lowest tops. DFT tried 4 of the lowest paths, and a lower one may exist. Moves between sites and conformers are taken to be faster than the step. One calculator jumped between all these structures, which is the likely cause of any warning on its trajectory's energy.", "known_errors": ["Against 15 barriers of small molecules on Ru, Rh, Ir and NiAl, derived from measurements (three are those of functionals that match molecular beams, one of them RPBE), the mean absolute error was 0.41 eV (46% of the mean size) in rev-vdW-DF2, 0.50 (55%) in r²SCAN+rVV10, 0.35 (39%) in optB88-vdW and 0.16 (18%) in RPBE. On average rev-vdW-DF2 put the 7 from the gas 0.56 eV (77%) too low, the 5 splittings on the surface 0.29 eV (31%) too low and the 3 recombinations 0.28 eV (22%) too high. In rev-vdW-DF2, 29 differences between them of over 0.2 eV (0.87 on average) were 58% off, and 86% had the right sign. So rev-vdW-DF2 missed our pass mark (0.2 eV and 25%, with differences under 50% off and 85% right in sign). RPBE met it. Trends between faces are barely tested. No measured case had a halogen, a precursor or a large ligand, or was on Mo or a silicide.", "A random 162 steps were searched again on PET-MAD alone, about three times as hard and from another seed. In rev-vdW-DF2 its top was over 0.1 eV lower (about 14% of a typical barrier) in 24, and that much higher in 11. Only 10 of the lower ones were converged saddles that lead to the products, and those were at most 0.5 eV lower.", "As a test of the program alone, VASP made r²SCAN+rVV10 single points on the same structures for 1099 steps of smaller fragments without spin. Its barriers differed from our DFT code's by a mean 0.004 eV (0.6% of their mean size), and by at most 0.03."], "outcome": "The top is a saddle that was converged on DFT's forces, with a negative curvature along its mode. DFT relaxations from its two sides gave the structures before and after it. Those could stop at 0.05 eV/Å, so either may be a shelf and no true minimum.", "top_above_the_reactants_eV": {"rev-vdW-DF2": 0.95, "r²SCAN+rVV10": 1.02, "optB88-vdW": 1.01, "RPBE": 1.09, "range": "0.14 eV, 14% of their mean size (0.07 eV without RPBE)"}, "top_above_the_free_molecule_eV": {"rev-vdW-DF2": -0.21, "r²SCAN+rVV10": -0.34, "optB88-vdW": -0.1, "RPBE": 0.61, "range": "0.95 eV, 302% of their mean size (0.24 eV without RPBE)", "signs": "differ, but only by RPBE's"}, "reaction_energy_eV": {"rev-vdW-DF2": -0.31, "r²SCAN+rVV10": -0.4, "optB88-vdW": -0.3, "RPBE": -0.13, "range": "0.27 eV, 95% of their mean size (0.10 eV without RPBE)", "signs": "agree"}, "rates": {"about": "By transition-state theory, at kT/h over the highest in free energy of the top and the two sides, with no tunnelling, diffusion or count of equivalent paths. Where two fragments meet, a constant is per site, and is to be multiplied by both coverages. The adsorbate's atoms vibrate harmonically on a rigid slab, with imaginary modes and those under 50 cm⁻¹ raised to that, which understates the entropy of what is loosely bound.", "°C": [200, 300, 400], "forward": {"rev-vdW-DF2_zero_point_change_to_the_top_eV": -0.1, "rev-vdW-DF2_prefactor_over_the_top_at_300_°C_per_s": "7.5e+12", "log10_rate_constant_per_s": {"rev-vdW-DF2": [3.8, 5.4, 6.6], "r²SCAN+rVV10": [3.0, 4.8, 6.1], "optB88-vdW": [3.2, 4.9, 6.2], "RPBE": [2.2, 4.2, 5.5], "range": [1.6, 1.2, 1.1], "range_without_RPBE": [0.8, 0.6, 0.5]}}, "backward": {"rev-vdW-DF2_zero_point_change_to_the_top_eV": 0.01, "rev-vdW-DF2_prefactor_over_the_top_at_300_°C_per_s": "1.1e+13", "log10_rate_constant_per_s": {"rev-vdW-DF2": [-0.4, 1.9, 3.6], "r²SCAN+rVV10": [-2.2, 0.5, 2.4], "optB88-vdW": [-1.0, 1.5, 3.2], "RPBE": [-0.1, 2.2, 3.9], "range": [2.1, 1.7, 1.5], "range_without_RPBE": [1.8, 1.4, 1.2]}}, "from_the_gas": {"about": "Of an ideal gas that is trapped at every collision, and then either leaves or takes this step, on 15 sites a nm².", "collisions_per_site_and_s_at_10_Pa": [15000.0, 14000.0, 13000.0], "log10_chance_per_collision": {"rev-vdW-DF2": [-1.6, -2.0, -2.2], "r²SCAN+rVV10": [-0.4, -0.9, -1.3], "optB88-vdW": [-2.8, -3.0, -3.1], "RPBE": [-10.3, -9.2, -8.4], "range": [9.9, 8.3, 7.1], "range_without_RPBE": [2.4, 2.1, 1.8]}}}, "in_rev-vdW-DF2": {"apart": {"C2H4*": "C to 1 Si (×2)", "CH2*": "C to 1 Nb and 2 Si; H to 1 Nb"}, "along_the_path": {"before": {"eV_against_the_top_on_the_structures_mesh": -0.46, "parting_C1–C4_Å": 1.51, "bonded": "C to 1 Nb and 1 Si; C to 1 Nb"}, "top": {"eV_against_the_top_on_the_structures_mesh": 0.0, "parting_C1–C4_Å": 2.04, "bonded": "C to 1 Nb and 1 Si; C to 2 Nb and 1 Si; H to 1 Nb"}, "after": {"eV_against_the_top_on_the_structures_mesh": -0.31, "parting_C1–C4_Å": 2.7, "bonded": "C to 1 Nb and 1 Si; C to 2 Nb and 1 Si; H to 1 Nb"}}, "at_the_top": {"bonds_to_the_slab_Å": {"C1–Si(s)": [1.9], "C1–Nb(s)": [2.38], "C4–Si(s)": [1.96], "C4–Nb(s)": [2.31, 2.56], "H5–Nb(s)": [2.12]}, "own_bonds_Å": {"C1–H2": 1.1, "C1–H3": 1.1, "C4–H5": 1.14, "C4–H6": 1.1}, "bader_charge_e": -1.56, "bader_charges_e": {"C1": -0.86, "H2": 0.06, "H3": 0.06, "C4": -0.88, "H5": -0.02, "H6": 0.09}, "work_function_eV": {"clean": 4.98, "with_it": 4.51}, "d_band_centre_of_the_bonded_atoms_when_clean_eV": 0.62, "largest_move_of_a_slab_atom_Å": 0.13, "wavenumbers_cm-1": "414i 207 275 299 430 534 557 609 843 890 962 966 1303 1414 2469 2983 2997 3062", "structure_Å": "C1 0.00 0.00 1.25; H2 0.65 -0.52 1.96; H3 -0.77 0.58 1.78; C4 0.87 1.82 0.89; H5 -0.14 2.35 0.85; H6 1.15 1.93 1.94; Nb(s) 1.34 0.22 -0.72; Si(s) -1.00 -1.03 -0.01; Nb(s) -0.04 3.09 -1.13; Si(s) 2.37 2.70 -0.01"}}, "notes": ["No barrier was sought between the gas and its adsorbed state."], "run_times": ["a search for a fragment's poses with the learned potential PET-MAD (93 atoms): 206 s on 16 vCPUs (AMD EPYC).", "a search for a step's saddles with the learned potential PET-MAD (93 atoms): 431 s on 16 vCPUs (AMD EPYC).", "rev-vdW-DF2 search for a saddle and its ends in our DFT code, with the learned potential PET-MAD choosing the steps, 2 runs (93 atoms): 1,795 to 1,981 s each on 16 vCPUs (Intel Xeon).", "rev-vdW-DF2 relaxation of a slab in our DFT code (87 atoms): 33 s on 16 vCPUs (AMD EPYC).", "rev-vdW-DF2 single point on a slab in our DFT code, with a search for lower electronic states, 3 runs (87 to 93 atoms): 16 to 299 s each on 16 vCPUs (AMD EPYC, Intel Xeon).", "r²SCAN+rVV10 single point on a slab in our DFT code, with a search for lower electronic states, 2 runs (87 to 93 atoms): 126 to 222 s each on 16 vCPUs (AMD EPYC, Intel Xeon).", "optB88-vdW single point on a slab in our DFT code, with a search for lower electronic states, 2 runs (87 to 93 atoms): 36 to 51 s each on 16 vCPUs (AMD EPYC).", "RPBE single point on a slab in our DFT code, with a search for lower electronic states, 2 runs (87 to 93 atoms): 31 to 110 s each on 16 vCPUs (AMD EPYC, Intel Xeon).", "searches for saddles and their ends with a learned potential, and not DFT (93 atoms): 15 s on one shared H100.", "rev-vdW-DF2 force constants of an adsorbate by finite differences in our DFT code (93 atoms): 1,711 s on 16 vCPUs (Intel Xeon)."]}